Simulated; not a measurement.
{"formula": "SrCrO4", "space_group": "I4_1/a", "property": "band gap", "method": {"name": "HSE06, without phonons or spin–orbit coupling, but for the values that name the coupling", "program": "dft", "known_error": "We have no test on chromates, and in our tests on 35 oxides of other early transition metals with wide gaps, HSE06 lay 1.0 eV above the measured edge of absorption on average."}, "notes": ["The chromate ion also absorbs light below this gap, by an excitation within the ion, so the gap is no edge of absorption.", "HSE06's band edges were sought on its k-mesh, at points where the ground state's bands lie at or near their edges, and where its own levels pointed to a narrower gap. So a place that symmetry doesn't fix is usually taken from those bands, and is only rough.", "Coordinates of k are in the reciprocal axes of the conventional cell."], "structure": {"origin_choice": 2, "cell": {"a": 5.189, "c": 12.326}, "sites": [["Sr", "4a", 0, 0.25, 0.125], ["Cr", "4b", 0, 0.25, 0.625], ["O", "16f", 0.1068, 0.01, 0.6994]], "relaxed_in": "r²SCAN", "starting_structure": "a calculated one from the Open Quantum Materials Database"}, "values": {"band_gap_eV": 3.85, "gap_type": "indirect", "valence_top_at": "near k = (0.22, 0.1, 0.01)", "conduction_bottom_at": "Γ", "least_direct_gap_eV": 3.93, "least_direct_gap_at": "near k = (0.08, 0.05, 0.05)", "band_gap_with_spin_orbit_eV": 3.85}, "measured": ["Measured on SrCrO4 (P21/c): band gap 2.44 eV (powder, UV-visible diffuse reflectance).", "Measured on SrCrO4 (P21/c): band gap 2.44 eV.", "Measured on SrCrO4 (P21/c): optical gap 2.45 eV (taken as an indirect gap, at an unstated temperature, by optical absorption, on a single crystal)."], "ground_state": {"method": "r²SCAN", "program": "dft", "energy_above_hull_meV_per_atom": 14, "band_gap_eV": 2.72, "magnetic_order": "none"}, "notes_on_the_results": {"notes": ["At their nearest, the two edges' k-points lie 0.29 Å⁻¹ apart.", "Spin–orbit coupling doesn't change the gap in r²SCAN on this structure, and so is taken not to change HSE06's.", "The remaining notes are on the crystal's structure and ground state.", "The crystal lies 14 meV per atom above another structure of this formula, a measured one (COD 9014695) in space group P2_1/c."]}, "run_times": {"this_property": ["HSE06 single point with band energies (12 atoms, 75 k-points, bands at 2 k-points): 22 s on 16 vCPUs (AMD EPYC).", "r²SCAN+SOC single point with band energies (12 atoms, 75 k-points, with a search for the band edges over many further k-points): 41 s on 16 vCPUs (AMD EPYC).", "Together these used 17 vCPU-minutes.", "Of these, the runs added for a study of the band edges with spin–orbit coupling (methods run: r²SCAN+SOC) used 11 vCPU-minutes.", "A calculation may also rest on runs that weren't added for it."]}}